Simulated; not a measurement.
{"formula": "ZrNi5", "space_group": "F-43m", "property": "relaxed structure and ground state", "method": {"name": "B3LYP", "program": "dft", "in_general": "The crystal is relaxed with density functional theory in a plane-wave PAW code, using B3LYP, a hybrid functional that was fitted to molecules, with a fifth of exact exchange, with spin. DFT starts from a learned potential's guess (PET-MAD or PET-OMat) where that lies near the starting structure, and from the starting structure too where the guess goes far. A few collinear magnetic orders are tried wherever a moment survives, and the relaxation keeps the starting symmetry unless such an order lowers it. All this is at 0 K, for perfectly ordered crystals, without zero-point energy, spin–orbit coupling, a Hubbard U or long-range dispersion forces. Here r²SCAN relaxes each crystal first and searches its magnetic orders. B3LYP then relaxes it again on a coarser k-mesh, and its energy is corrected to the usual mesh by the change that r²SCAN shows between the two. In HSE06, where we tested it, that leaves an error of about 2 meV per atom in an insulator, and up to 20 in a metal. Where both functionals give a crystal no moments and a gap of over 0.15 eV, and r²SCAN shows that the coarser mesh displaces its structure, that is corrected in the same way.", "caveats": ["Elemental Ni's magnetic order and energy are in doubt, since its d orbitals have several states. In our tests in HSE06, a ferromagnet of lower symmetry lay 0.05 eV per atom below the cubic one that was compared.", "In a magnetic alloy or element, B3LYP has several states of the d orbitals, and one of lower symmetry may lie below this one. In our tests in HSE06 one did in four of eight such metals, by 0.04 to 0.21 eV per atom."]}, "notes": ["In a magnetic alloy or element, B3LYP has several states of the d orbitals, and one of lower symmetry may lie below this one. In our tests in HSE06 one did in four of eight such metals, by 0.04 to 0.21 eV per atom.", "B3LYP began from r²SCAN's result, and ran on a coarser k-mesh. Its energy is corrected to the usual mesh by the change that r²SCAN shows between the two, which in a metal leaves it uncertain by 5 to 20 meV per atom.", "Elemental Ni's magnetic order and energy are in doubt, since its d orbitals have several states. In our tests in HSE06, a ferromagnet of lower symmetry lay 0.05 eV per atom below the cubic one that was compared."], "values": {"volume_Å3_per_atom": 12.86, "density_g_per_cm3": 8.28, "formation_energy_eV_per_atom": -0.356, "band_gap_eV": 0.0, "magnetic_order": "ferromagnetic", "net_spin_moment_μB_per_formula_unit": 2.0, "largest_atomic_spin_moment_μB": 0.88}, "structure": {"cell": {"a": 6.758}, "sites": [["Zr", "4a", 0, 0, 0], ["Ni", "4c", 0.25, 0.25, 0.25], ["Ni", "16e", 0.6228, 0.6228, 0.6228]], "relaxed_in": "B3LYP", "starting_structure": "a calculated one from the Materials Project", "before_relaxation": {"space_group": "F-43m", "cell": {"a": 6.648}, "sites": [["Zr", "4a", 0, 0, 0], ["Ni", "4c", 0.25, 0.25, 0.25], ["Ni", "16e", 0.6235, 0.6235, 0.6235]]}}, "notes_on_the_results": {"notes": ["Relaxed ZrNi₅: space group F-43m, 6 atoms in the primitive cell, 12.86 Å³ per atom, 8.28 g/cm³", "Neighbours: Zr has 16 Ni (12 at 2.81 and 4 at 2.93 Å). Ni1 has 12 Ni at 2.80 Å and 4 Zr at 2.93 Å. Ni2 has 9 Ni (3 at 2.35, 3 at 2.43 and 3 at 2.80 Å) and 3 Zr at 2.81 Å [icosahedron].", "Formation energy: −0.356 eV per atom, from hcp Zr (space group P6_3/mmc) and ferromagnetic fcc Ni (space group Fm-3m).", "Magnetism: ferromagnetic, with a net moment of 2.00 μB per formula unit (μ₀M = 0.302 T). The moments within atomic spheres, whose radii are about 0.4 of each atom's shortest bond and so grow with it, are Zr −0.22, Ni1 0.88, Ni2 0.48 μB. This order is the lowest that a search in r²SCAN found from 11 collinear starts. In r²SCAN itself, the best order with opposed spins lies 66 meV per magnetic atom above parallel spins.", "r²SCAN had relaxed the crystal to 12.24 Å³ per atom.", "Band gap (B3LYP): none, so it is a metal."]}, "run_times": {"this_calculation": ["r²SCAN single point, 12 runs: from 4 s (6 atoms, 432 k-points, light settings) to 34 s (12 atoms, 216 k-points, spin-polarised, light settings) on 4 vCPUs (Intel Xeon), summing to 3.4 min.", "r²SCAN single point, 4 runs (12 atoms, spin-polarised): from 13 s (216 k-points, light settings) to 28 s (864 k-points) on 16 vCPUs, summing to 75 s.", "r²SCAN relaxation (6 atoms, 8×8×8 k-mesh, spin-polarised, 4 steps): 17 s on 4 vCPUs (Intel Xeon).", "r²SCAN relaxation, 2 runs (12 atoms, 256 k-points, spin-polarised, 4 steps): 18 to 55 s each on 16 vCPUs (Intel Xeon).", "r²SCAN single point, 3 runs (6 atoms, 432 k-points, spin-polarised, light settings): 39 to 84 s each on 4 vCPUs (Intel Xeon), summing to 3.3 min.", "B3LYP single point, 5 runs (spin-polarised): from 2.6 min (6 atoms, 6×6×6 k-mesh) to 17 min (12 atoms, 108 k-points) on 16 vCPUs, summing to 52 min.", "B3LYP single point, with its SCF unconverged (12 atoms, 108 k-points, spin-polarised): 44 s on 16 vCPUs (AMD EPYC).", "B3LYP relaxation (6 atoms, 6×6×6 k-mesh, spin-polarised, 5 steps): 5.8 min on 16 vCPUs (AMD EPYC).", "B3LYP relaxation, with its SCF unconverged, 2 runs (12 atoms, 108 k-points, spin-polarised): 96 s to 3.2 min each on 16 vCPUs (Intel Xeon).", "Together these used 18 vCPU-hours."]}}